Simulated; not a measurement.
{"formula": "Pb3(PO4)2", "space_group": "R-3m", "property": "orbital make-up of the electronic states", "method": {"name": "r²SCAN+rVV10, with Löwdin's projections of the states", "program": "our DFT code", "known_error": "In our tests on 61 crystals, our DFT code and VASP agreed within 0.05 eV on a centre and 1 point on a share nine times in ten, but another choice of orbitals often changes a share by 10 to 60% of itself, and typically moves a centre by 0.1 eV, or by 0.3 for an early metal's d and 0.7 for a metal's p."}, "notes": ["Our DFT code projects the states on free atoms' orbitals, made orthogonal by Löwdin's method, and our own script averages over energy, so counts and shares are approximate.", "A shell's centre is the mean energy of the middle 80% of its filled states, over all its element's atoms, and its marks are the means around their 10% and 90% points. Its count includes its share of the bonds, so a formally empty shell has one too.", "What a shell has below the lowest energy that is counted, as in the 2s bands of N, O and F, is left out, so its count can be short.", "Energies are from the valence-band top, and states are counted down to −12 eV, or −17 for Pb 6s. A shell may have gaps between its marks, so its centre is a mean and needn't be a level. Weight in a distant band can pull a mark far out, and the centre too.", "The shares of the highest filled and the lowest empty state are means over any states that are degenerate with them. Those within 0.3 eV can differ, since a flatter band nearby can outweigh that state.", "The rest of the states lies in shells that aren't named, such as most elements' outer s, or in no orbital, as between the atoms.", "These states are calculated without spin–orbit coupling, which would split Pb 6p.", "The remaining notes are on the crystal's structure and ground state.", "The gap in r²SCAN+rVV10 is typically 20 to 30% too narrow, by our tests.", "With spin–orbit coupling a gap in r²SCAN+rVV10 is usually too narrow, so it needn't be nearer the real one than the gap without."], "caution": "The crystal's structure or ground state is in some doubt; see the notes after the results.", "structure": {"cell": {"a": 5.454, "c": 20.163}, "sites": [["Pb", "3a", 0, 0, 0], ["Pb", "6c", 0, 0, 0.2111], ["P", "6c", 0, 0, 0.4042], ["O", "6c", 0, 0, 0.3279], ["O", "18h", 0.1542, 0.8458, 0.5698]], "relaxed_in": "r²SCAN+rVV10", "starting_structure": "a calculated one from the Materials Project"}, "values": {"filled_shells": {"Pb 6s": {"electrons_per_atom": 1.9, "centre_eV": -5.25, "lower_mark_eV": -8.3, "upper_mark_eV": -0.9}, "Pb 6p": {"electrons_per_atom": 0.8, "centre_eV": -4.12, "lower_mark_eV": -7.4, "upper_mark_eV": -1.8}, "P 3p": {"electrons_per_atom": 1.0, "centre_eV": -5.22, "lower_mark_eV": -6.6, "upper_mark_eV": -3.3}, "O 2p": {"electrons_per_atom": 5.0, "centre_eV": -2.94, "lower_mark_eV": -6.5, "upper_mark_eV": -0.9}}, "shares_within_0.3_eV_of_the_valence_band_top_percent": {"O 2p": 76, "Pb 6s": 21, "Pb 6p": 1, "the rest": 2}, "shares_within_0.3_eV_of_the_conduction_band_bottom_percent": {"Pb 6p": 73, "O 2p": 8, "P 3p": 2, "Pb 6s": 2, "the rest": 15}, "shares_of_the_highest_filled_state_percent": {"O 2p": 77, "Pb 6s": 21, "the rest": 2}, "shares_of_the_lowest_empty_state_percent": {"Pb 6p": 75, "O 2p": 3, "P 3p": 3, "Pb 6s": 2, "the rest": 17}}, "ground_state": {"method": "r²SCAN+rVV10", "program": "our DFT code", "energy_above_hull_meV_per_atom": 5, "magnetic_order": "none"}, "notes_on_the_results": {"notes": ["The remaining notes are on the crystal's structure and ground state.", "The crystal lies 5 meV per atom above another structure of this formula, a measured one (COD 2102242) in space group C2/c."]}, "run_times": {"this_property": ["Our DFT code, r²SCAN+rVV10 single point with density of states (13 atoms, 6×6×6 k-mesh, 12×12×12 k-mesh for the density of states): 19 s on 16 vCPUs (AMD EPYC)."]}}